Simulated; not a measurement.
{"material": "amorphous SiO₂/largely crystalline HfO₂ with an oxide layer of 75% Eu and 25% U", "family": "dipole layers between amorphous silica and largely crystalline hafnia", "design": {"dopant": "Eu", "codopant": "U", "share": 25}, "added_cations_1e14_per_cm2": {"Eu": 5.44, "U": 1.81}, "method": "Learned potentials made this structure. NEP89 quenched the two films, and PET-MAD relaxed them, and then, with every mass set to 25 u, melted the middle of the stack at 5000 K, held it at 3200 K for 4.5 ps, cooled it to 1400 K in 9 ps and then to 100 K, and relaxed it. r²SCAN in VASP at 420 eV (PAW, Γ point, dipole correction) then relaxed it for up to 12 steps, towards 0.12 eV/Å. Atoms tagged 0 stayed where the potentials put them, and those tagged 2 moved as one body. A threshold shift is the vacuum step of a blank, which is the same stack with a layer of HfO₂, less this stack's. The learned potential is poor for open 4f shells, so it melted Y in place of Eu, and only the DFT relaxation tells the two apart. There Eu is trivalent, with its 4f electrons held in the core, so their levels are left out of the gap. Our DFT code has no PAW file of Eu, Gd or Yb with 4f in the core, so VASP calculated these cells. The undoped ones are our DFT code's.", "check_against_measurements": "This method missed its check: for six elements, differences between mean shifts were 0.32 V off, where 0.25 was allowed and predicting no change gives 0.44. That supports a large change's direction, and not its size. The other quantities are unchecked. No measured shift was compared for Eu. No measured shift was compared for U.", "limits": "There is no silicon channel, gate metal or fixed charge, and the layer was put at the interface by hand. The potentials have no explicit long-range electrostatics. PET-MAD's energies favour large dipoles more than r²SCAN's do, so it probably exaggerates differences between layers. The slab's free faces can set its gap. The melt's height is fixed by an assumed volume for each oxide, which the added thickness mostly repeats.", "note": "This is one small glass. Its step scatters from glass to glass by 0.6 to 1.2 V, depending on the layer, so only the mean of many is a prediction. A state's shares are of its weight inside VASP's PAW spheres, and another division would give other shares.", "zero_of_the_shifts": "The blank only adds HfO₂ to HfO₂, which should shift nothing, yet its vacuum step lies 0.26 ± 0.05 V from that of the stack with no layer, for an unknown cause. So the zero of these shifts is unsure by about that much, and those from the blank were mostly more negative than the measured ones.", "threshold_shift_of_all_cells_V": {"mean": -0.337, "standard_error": 0.071, "cells": 123, "mean_from_the_stack_with_no_layer": -0.099}, "r2SCAN": {"vacuum_step_hafnia_less_silica_eV": -1.998, "slab_gap_eV": 1.781, "highest_filled_state_shares": {"O": 0.92, "Si": 0.01, "Hf": 0.01, "Eu": 0.05, "U": 0.01}, "lowest_empty_state_shares": {"O": 0.05, "Si": 0.0, "Hf": 0.01, "Eu": 0.0, "U": 0.94}, "threshold_shift_V": 1.264, "largest_force_left_eV_per_angstrom": 0.376, "dopants": {"Eu": {"effective_coordination_number": 4.62, "oxygen_bond_angstrom": 2.277, "share_of_its_oxygens_on_Si": 0.48, "share_of_its_oxygens_on_Hf": 0.48}, "U": {"effective_coordination_number": 4.69, "oxygen_bond_angstrom": 2.03, "share_of_its_oxygens_on_Si": 0.0, "share_of_its_oxygens_on_Hf": 0.5}}, "Si_O_Si_bridges": 40, "oxygens_on_one_Si": 16, "O_O_bonds": 0}, "structure_from_the_learned_potentials": {"cell_angstrom": [10.5, 10.5, 30.0], "elements": "O O Si O O O O O O O Si O O O Si Si O O Si Si O O Si Si O O Si O Si Si O Si Si Si Si Si O Si Si O Si O Si O O O O O Si O O O O O O Si O O O O O O O Si O O Si O O O O O O Hf Hf Hf O O O Hf O O O O O Hf O O O Hf Hf Hf O O O Hf O O O O O Hf O O O O O O O Hf O O O O Hf O Hf O O Hf Hf O O O Hf O O O O O Hf O Hf Hf Hf Hf O Hf O O O Hf O Hf O O O O O O O O Eu Eu O O O O U Eu Eu Eu O O Eu O U", "tags": "10100010110100101111011010000011100011111111101011110000100000100001011122112221211122111112122221211212212122121111121221112222222111121112222111111111111111111111111", "positions_angstrom": [[8.581, 8.665, 10.327], [10.096, 2.97, 6.332], [1.06, 9.845, 11.574], [10.276, 7.886, 8.455], [8.275, 9.634, 7.812], [0.673, 5.413, 7.573], [8.284, 4.972, 10.616], [6.567, 9.819, 5.667], [1.19, 6.314, 10.028], [10.018, 9.973, 12.181], [7.968, 6.648, 6.681], [6.788, 4.601, 15.138], [10.433, 0.871, 7.876], [6.603, 4.826, 8.673], [1.95, 9.076, 17.807], [10.237, 1.318, 6.322], [2.289, 3.304, 15.564], [7.982, 1.809, 13.629], [7.47, 1.566, 12.105], [1.898, 6.754, 11.43], [8.426, 7.992, 5.825], [3.887, 0.434, 10.419], [4.948, 3.252, 11.996], [3.906, 7.888, 8.231], [3.501, 6.443, 11.375], [9.047, 0.356, 5.697], [1.273, 0.52, 8.707], [5.052, 3.951, 6.851], [8.095, 9.594, 6.199], [8.754, 8.41, 8.763], [5.804, 4.222, 11.1], [4.757, 7.468, 11.05], [3.367, 1.858, 10.022], [2.573, 0.771, 6.167], [4.541, 2.48, 7.302], [5.128, 10.182, 6.332], [1.951, 0.342, 12.439], [2.774, 4.737, 16.191], [8.568, 9.245, 11.828], [8.388, 8.203, 13.027], [6.728, 5.236, 10.238], [5.015, 8.523, 12.204], [5.327, 4.944, 14.462], [3.467, 2.877, 11.384], [1.279, 5.907, 12.687], [2.347, 10.496, 7.603], [5.813, 1.859, 12.132], [4.578, 6.407, 8.082], [9.199, 3.622, 10.354], [10.487, 3.524, 11.297], [6.134, 6.68, 10.64], [8.199, 2.381, 10.892], [7.896, 7.128, 8.25], [5.435, 1.147, 7.014], [3.135, 2.264, 6.506], [9.962, 4.317, 7.294], [7.486, 10.463, 11.845], [4.354, 2.448, 8.908], [2.32, 7.533, 7.992], [6.473, 6.124, 6.324], [8.878, 5.3, 6.571], [1.109, 0.936, 5.487], [4.221, 8.306, 9.743], [0.96, 6.769, 8.467], [9.624, 3.639, 8.741], [4.681, 8.892, 7.217], [5.628, 5.337, 7.474], [1.862, 1.879, 9.414], [3.78, 10.468, 5.408], [1.639, 8.33, 11.715], [1.873, 5.903, 15.566], [0.921, 10.052, 9.949], [5.836, 5.745, 22.582], [7.091, 2.243, 24.163], [9.017, 3.974, 18.914], [6.602, 2.082, 20.556], [8.559, 5.747, 22.768], [5.837, 2.244, 22.581], [5.799, 0.494, 24.538], [1.435, 1.864, 16.75], [5.797, 7.5, 24.537], [10.367, 5.417, 19.091], [3.284, 2.009, 18.403], [8.023, 9.027, 18.991], [0.544, 3.996, 24.529], [9.676, 7.495, 23.056], [2.342, 7.422, 20.668], [6.957, 7.327, 20.917], [5.604, 2.297, 16.241], [3.76, 3.834, 19.23], [6.756, 9.262, 20.561], [7.093, 9.242, 24.163], [5.033, 8.824, 19.612], [3.312, 2.246, 22.777], [5.84, 9.24, 22.579], [9.674, 3.995, 23.055], [0.545, 0.495, 24.53], [8.125, 1.217, 16.608], [8.561, 9.244, 22.769], [4.728, 0.782, 20.896], [2.502, 9.801, 19.212], [4.423, 7.498, 23.067], [10.479, 2.44, 17.921], [8.241, 7.493, 24.586], [2.986, 3.995, 24.589], [4.995, 5.925, 18.881], [5.798, 3.998, 24.538], [0.132, 1.596, 15.223], [8.238, 3.995, 24.581], [1.836, 9.244, 24.163], [10.149, 7.501, 20.916], [0.544, 7.495, 24.53], [6.285, 6.968, 16.75], [5.869, 3.55, 18.725], [6.406, 5.495, 20.437], [4.939, 3.992, 20.981], [1.185, 5.877, 20.567], [0.587, 5.739, 22.573], [7.82, 4.017, 20.71], [1.837, 5.743, 24.162], [7.093, 5.745, 24.163], [0.553, 8.436, 14.528], [10.219, 10.484, 19.983], [5.488, 6.36, 13.797], [9.674, 0.496, 23.057], [3.309, 9.248, 22.777], [2.985, 0.496, 24.592], [3.31, 5.747, 22.776], [0.584, 2.243, 22.575], [8.24, 0.494, 24.584], [4.425, 0.496, 23.068], [7.542, 0.482, 21.27], [0.305, 6.52, 14.592], [1.003, 8.943, 20.506], [4.354, 0.335, 18.976], [4.426, 3.998, 23.066], [7.253, 9.542, 15.204], [6.393, 4.88, 17.273], [2.272, 4.273, 20.466], [0.586, 9.24, 22.575], [8.557, 2.244, 22.769], [1.838, 2.245, 24.161], [2.984, 7.495, 24.59], [4.844, 7.816, 17.887], [10.167, 4.466, 14.235], [4.738, 0.318, 14.506], [9.162, 6.805, 15.815], [8.224, 3.958, 17.125], [1.659, 10.356, 16.851], [7.694, 5.708, 18.733], [6.362, 0.759, 18.947], [8.498, 2.06, 19.483], [1.178, 3.666, 12.968], [8.817, 3.098, 15.208], [2.701, 4.706, 17.781], [4.643, 3.829, 13.481], [2.98, 7.953, 17.291], [0.686, 8.265, 18.479], [6.177, 0.608, 15.779], [9.169, 7.376, 18.021], [7.198, 7.336, 14.658], [9.786, 10.039, 14.791], [4.953, 9.813, 17.227], [9.517, 9.614, 17.026], [4.149, 10.404, 12.432], [4.406, 4.956, 15.866], [9.0, 0.447, 18.388]]}, "structure_after_r2SCAN": {"cell_angstrom": [10.5, 10.5, 30.0], "elements": "O O Si O O O O O O O Si O O O Si Si O O Si Si O O Si Si O O Si O Si Si O Si Si Si Si Si O Si Si O Si O Si O O O O O Si O O O O O O Si O O O O O O O Si O O Si O O O O O O Hf Hf Hf O O O Hf O O O O O Hf O O O Hf Hf Hf O O O Hf O O O O O Hf O O O O O O O Hf O O O O Hf O Hf O O Hf Hf O O O Hf O O O O O Hf O Hf Hf Hf Hf O Hf O O O Hf O Hf O O O O O O O O Eu Eu O O O O U Eu Eu Eu O O Eu O U", "tags": "10100010110100101111011010000011100011111111101011110000100000100001011122112221211122111112122221211212212122121111121221112222222111121112222111111111111111111111111", "positions_angstrom": [[8.58, 8.624, 10.317], [10.096, 2.97, 6.332], [1.066, 9.878, 11.535], [10.276, 7.886, 8.455], [8.275, 9.634, 7.812], [0.673, 5.413, 7.573], [8.296, 4.942, 10.633], [6.567, 9.819, 5.667], [1.206, 6.343, 10.03], [10.015, 10.012, 12.095], [7.968, 6.648, 6.681], [6.827, 4.721, 14.938], [10.433, 0.871, 7.876], [6.603, 4.826, 8.673], [2.061, 9.071, 17.546], [10.237, 1.318, 6.322], [2.369, 3.335, 15.478], [7.846, 1.76, 13.552], [7.396, 1.528, 12.002], [1.957, 6.792, 11.402], [8.426, 7.992, 5.825], [3.802, 0.425, 10.41], [4.928, 3.237, 11.934], [3.906, 7.888, 8.231], [3.553, 6.472, 11.343], [9.047, 0.356, 5.697], [1.273, 0.52, 8.707], [5.052, 3.951, 6.851], [8.095, 9.594, 6.199], [8.754, 8.41, 8.763], [5.806, 4.241, 11.104], [4.821, 7.48, 11.03], [3.338, 1.865, 9.996], [2.573, 0.771, 6.167], [4.541, 2.48, 7.302], [5.128, 10.182, 6.332], [1.869, 0.443, 12.414], [2.813, 4.778, 16.114], [8.579, 9.258, 11.774], [8.506, 8.229, 12.987], [6.749, 5.23, 10.23], [5.152, 8.522, 12.189], [5.299, 4.945, 14.352], [3.432, 2.904, 11.338], [1.335, 5.919, 12.627], [2.347, 10.496, 7.603], [5.755, 1.824, 11.982], [4.578, 6.407, 8.082], [9.193, 3.583, 10.34], [10.459, 3.436, 11.304], [6.19, 6.687, 10.62], [8.163, 2.348, 10.826], [7.896, 7.128, 8.25], [5.435, 1.147, 7.014], [3.135, 2.264, 6.506], [9.962, 4.317, 7.294], [7.46, 10.429, 11.766], [4.354, 2.448, 8.908], [2.32, 7.533, 7.992], [6.473, 6.124, 6.324], [8.878, 5.3, 6.571], [1.109, 0.936, 5.487], [4.261, 8.321, 9.735], [0.96, 6.769, 8.467], [9.624, 3.639, 8.741], [4.681, 8.892, 7.217], [5.628, 5.337, 7.474], [1.835, 1.899, 9.392], [3.78, 10.468, 5.408], [1.747, 8.394, 11.69], [1.901, 5.914, 15.472], [0.921, 10.034, 9.92], [5.988, 5.765, 22.336], [7.243, 2.263, 23.918], [9.069, 4.016, 18.746], [6.695, 2.13, 20.314], [8.711, 5.767, 22.523], [5.988, 2.264, 22.336], [5.951, 0.514, 24.293], [1.488, 1.832, 16.505], [5.949, 7.52, 24.292], [10.462, 5.39, 18.914], [3.391, 2.036, 18.202], [8.089, 9.076, 18.805], [0.696, 4.016, 24.284], [9.827, 7.516, 22.811], [2.479, 7.451, 20.442], [6.997, 7.36, 20.648], [5.879, 2.492, 16.076], [3.832, 3.844, 19.065], [6.802, 9.3, 20.353], [7.245, 9.262, 23.918], [5.102, 8.87, 19.387], [3.463, 2.266, 22.532], [5.991, 9.261, 22.334], [9.825, 4.016, 22.81], [0.697, 0.515, 24.285], [8.268, 1.194, 16.406], [8.713, 9.265, 22.524], [4.891, 0.77, 20.657], [2.606, 9.829, 18.943], [4.575, 7.518, 22.822], [10.535, 2.341, 17.697], [8.392, 7.514, 24.341], [3.137, 4.016, 24.344], [5.063, 5.919, 18.697], [5.949, 4.018, 24.293], [0.263, 1.668, 14.929], [8.39, 4.016, 24.336], [1.988, 9.264, 23.918], [10.298, 7.515, 20.674], [0.695, 7.515, 24.285], [6.376, 6.96, 16.634], [5.956, 3.554, 18.583], [6.482, 5.506, 20.227], [5.043, 4.003, 20.778], [1.324, 5.904, 20.325], [0.739, 5.76, 22.328], [7.902, 4.048, 20.539], [1.989, 5.763, 23.916], [7.244, 5.766, 23.917], [0.687, 8.435, 14.379], [10.341, 10.49, 19.783], [5.318, 6.369, 13.693], [9.826, 0.516, 22.812], [3.46, 9.268, 22.532], [3.136, 0.516, 24.347], [3.461, 5.767, 22.53], [0.736, 2.264, 22.33], [8.392, 0.514, 24.339], [4.577, 0.516, 22.823], [7.668, 0.503, 20.97], [0.375, 6.524, 14.437], [1.136, 8.964, 20.26], [4.453, 0.352, 18.735], [4.577, 4.018, 22.821], [7.215, 9.57, 15.067], [6.451, 4.848, 17.089], [2.387, 4.283, 20.331], [0.738, 9.261, 22.33], [8.709, 2.265, 22.524], [1.99, 2.265, 23.916], [3.135, 7.516, 24.345], [4.925, 7.811, 17.71], [10.257, 4.509, 14.145], [4.754, 0.622, 14.435], [9.216, 6.855, 15.627], [8.29, 3.978, 16.957], [1.763, 10.345, 16.581], [7.763, 5.678, 18.564], [6.471, 0.811, 18.66], [8.581, 2.131, 19.31], [1.282, 3.503, 12.938], [8.815, 3.151, 15.003], [2.73, 4.78, 17.706], [4.638, 3.772, 13.437], [3.108, 7.96, 17.026], [0.839, 8.233, 18.261], [6.271, 0.702, 15.66], [9.247, 7.377, 17.834], [7.142, 7.338, 14.48], [9.832, 10.015, 14.637], [5.035, 9.834, 17.022], [9.652, 9.636, 16.923], [4.075, 10.34, 12.45], [4.454, 4.948, 15.802], [9.04, 0.46, 18.249]]}, "run_times": ["melt and quench of 2 cells with the learned potential PET-MAD, 64 runs (167 atoms): 3,577 to 6,317 s each on 4 vCPUs (AMD EPYC, Intel Xeon).", "r²SCAN relaxation in VASP, 128 runs (167 atoms): 1,064 to 16,756 s each on 16 vCPUs (AMD EPYC, Intel Xeon).", "HSE06 single point in VASP, 4 runs (167 atoms): 1,799 to 2,546 s each on 16 vCPUs (AMD EPYC)."]}